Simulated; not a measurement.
{"formula": "BaSr3Ti4O12", "space_group": "I4mm", "property": "core-level binding energy in X-ray photoemission", "of": {"line": "Ti 2p3/2"}, "method": {"name": "HSE06 without the valence electrons' spin–orbit coupling, with a core electron taken out of one atom in a supercell of 80 atoms, and the valence electrons relaxed (ΔSCF)", "program": "dft", "known_error": "In our tests without moments, this calculation in HSE06 missed 25 measured lines of B to Ti by 0.45 eV on average, mostly on the low side."}, "notes": ["The hole leaves the supercell charged. The DFT code adds 0.38 eV for its periodic images, with the electrons' permittivity of 5.3 to 5.6 that it gives in r²SCAN.", "Counted from the valence band's top, an energy tells as much of that top as of the atom's charge, and a spectrum that is counted from the Fermi level would lie higher.", "The energies are the calculation's own, with no measured line to set their scale. In the supercell, the DFT code's search for a lower state of the electrons was off. Satellites, vibrations and surfaces are left out.", "The remaining notes are on the crystal's structure and ground state.", "The gap in r²SCAN is typically 20 to 30% too narrow, by our tests."], "structure": {"cell": {"a": 7.844, "c": 7.927}, "sites": [["Ba", "2a", 0, 0, 0.0004], ["Sr", "2a", 0, 0, 0.4955], ["Sr", "4b", 0, 0.5, 0.4962], ["Ti", "8c", 0.2497, 0.2497, 0.744], ["O", "8c", 0.2472, 0.2472, 0.5089], ["O", "8d", 0.2512, 0, 0.2589], ["O", "8d", 0.2527, 0, 0.7565]], "relaxed_in": "r²SCAN", "starting_structure": "an ordered model of a disordered alloy, made by putting other elements into a structure from the Materials Project or the Crystallography Open Database and relaxing it with the learned potential PET-OMat"}, "values": {"binding_energy_from_the_valence_band_top_eV": 455.51, "counted_from": "the valence band's top"}, "ground_state": {"method": "r²SCAN", "program": "dft", "energy_above_hull_meV_per_atom": 5, "magnetic_order": "none"}, "notes_on_the_results": {"notes": ["The same calculation in plain r²SCAN gives 458.26 eV. Part of that difference is the core's own, and alike in all of the element's crystals."]}, "run_times": {"this_property": ["HSE06 single point (20 atoms, 32 k-points): 24 s on 16 vCPUs (AMD EPYC).", "r²SCAN DFPT permittivity and Born charges with their ground state (20 atoms, 72 k-points, further k-points of its own for the field's response): 19 s on 16 vCPUs (AMD EPYC).", "pydefect, image-charge correction: 3 s on 4 vCPUs (AMD EPYC).", "HSE06 ΔSCF core-level binding energy from a ground state and a spin-polarised core-hole run (80 atoms, 2×2×2 k-mesh): 26 min on 32 vCPUs (AMD EPYC).", "r²SCAN single point (20 atoms, 32 k-points): 9 s on 4 vCPUs (AMD EPYC).", "r²SCAN ΔSCF core-level binding energy from a ground state and a spin-polarised core-hole run (80 atoms, 2×2×2 k-mesh): 1.7 min on 16 vCPUs (AMD EPYC).", "Together these used 15 vCPU-hours."]}}